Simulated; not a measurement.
{"formula": "GdCuO3", "space_group": "R-3c", "property": "magnetic ground state among collinear orders", "method": {"name": "r²SCAN", "program": "dft", "known_error": "On compounds whose moments are Gd's in our tests, it told rightly whether a magnet has a net moment or is an antiferromagnet in 74 of 88, and gave a net moment to 14 of the 68 antiferromagnets."}, "notes": ["The moments are spins alone, and a site's is that within a sphere whose radius is about 0.4 of its atom's shortest bond."], "caution": "Some of these results are doubtful; see the notes after them.", "values": {"magnetic_order": "antiferromagnetic", "kind_of_order_is_decided_in_this_method": true, "net_moment_μB_per_formula_unit": 0.0, "site_moments_μB": {"Gd": [6.86, -6.86], "Cu": [0.76, -0.76]}, "list_of_orders": [{"order": "the ground state's order (spins opposed in all of the Cu–Cu pairs at 3.78 Å, all of the Gd–Gd pairs at 3.78 Å and half of the Cu–Gd pairs at 3.16 Å)", "energy_meV_per_magnetic_atom": -62}, {"order": "spins opposed in all of the Cu–Cu pairs at 3.78 Å, none of the Gd–Gd pairs at 3.78 Å and half of the Cu–Gd pairs at 3.16 Å", "energy_meV_per_magnetic_atom": -61}, {"order": "spins opposed in 2/3 of the Cu–Cu pairs at 3.78 Å, 2/3 of the Gd–Gd pairs at 3.78 Å and all of the Cu–Gd pairs at 3.16 Å (0.5 μB on Cu)", "energy_meV_per_magnetic_atom": -8.7}, {"order": "parallel spins (0.1 μB on Cu)", "energy_meV_per_magnetic_atom": 0}]}, "structure": {"cell": {"a": 5.441, "c": 12.681}, "sites": [["Gd", "6a", 0, 0, 0.25], ["Cu", "6b", 0, 0, 0], ["O", "18e", 0.4194, 0, 0.25]], "relaxed_in": "r²SCAN", "starting_structure": "a calculated one from the Alexandria database"}, "ground_state": {"method": "r²SCAN", "program": "dft", "energy_above_hull_meV_per_atom": 44}, "notes_on_the_results": {"notes": ["By their coarse meshes of k-points, the list's energies can be several meV off.", "Another structure of this formula, one built by analogy in space group Pnma, lies 16 meV per atom below the crystal.", "Cu spins are opposed in all of the Cu–Cu pairs at 3.79 Å and in none at 5.27 Å. Gd spins are opposed in all of the Gd–Gd pairs at 3.79 Å and in none at 5.27 Å. The spins form (101) layers 1.1 Å apart, two up and two down. The pairs of Cu spins that O bridges at over 140° are Cu–O–Cu at 3.79 Å (154°), all opposed.", "This is the lowest state found from 11 collinear starts. The list's distances and energies, per Gd or Cu atom, are from rougher runs with fewer k-points, on the structure relaxed from parallel spins. With the two compared states relaxed and with the full k-points, this state lies 62 meV per Gd or Cu atom below parallel spins. The list leaves out further states, from −8.7 up. In the list, the states at −8.7 and 0 are metals.", "Without a U, the gap in r²SCAN of a compound with moments on an open d shell can be several times too narrow."]}}